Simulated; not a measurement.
{"formula": "C5H7N3O2", "space_group": "P-1", "property": "orbital make-up of the electronic states", "method": {"name": "r²SCAN+rVV10, with Löwdin's projections of the states", "program": "our DFT code", "known_error": "In our tests on 61 crystals, our DFT code and VASP agreed within 0.05 eV on a centre and 1 point on a share nine times in ten, but another choice of orbitals often changes a share by 10 to 60% of itself, and typically moves a centre by 0.1 eV, or by 0.3 for an early metal's d and 0.7 for a metal's p."}, "notes": ["Our DFT code projects the states on free atoms' orbitals, made orthogonal by Löwdin's method, and our own script averages over energy, so counts and shares are approximate.", "A shell's centre is the mean energy of the middle 80% of its filled states, over all its element's atoms, and its marks are the means around their 10% and 90% points. Its count includes its share of the bonds, so a formally empty shell has one too.", "What a shell has below the lowest energy that is counted, as in the 2s bands of N, O and F, is left out, so its count can be short.", "Energies are from the valence-band top, and states are counted down to −12 eV. A shell may have gaps between its marks, so its centre is a mean and needn't be a level. Weight in a distant band can pull a mark far out, and the centre too.", "The shares of the highest filled and the lowest empty state are means over any states that are degenerate with them. Those within 0.3 eV can differ, since a flatter band nearby can outweigh that state.", "The rest of the states lies in shells that aren't named, such as most elements' outer s, or in no orbital, as between the atoms.", "The remaining notes are on the crystal's structure and ground state.", "In a crystal of molecules, the gap in r²SCAN+rVV10 was typically 35 to 45% narrower than by G₀W₀ in our tests."], "values": {"filled_shells": {"C 2p": {"electrons_per_atom": 2.7, "centre_eV": -4.72, "lower_mark_eV": -8.6, "upper_mark_eV": -0.9}, "H 1s": {"electrons_per_atom": 0.7, "centre_eV": -4.78, "lower_mark_eV": -8.7, "upper_mark_eV": -1.9}, "O 2p": {"electrons_per_atom": 4.4, "centre_eV": -3.18, "lower_mark_eV": -6.9, "upper_mark_eV": -0.5}, "N 2p": {"electrons_per_atom": 3.1, "centre_eV": -3.62, "lower_mark_eV": -9.2, "upper_mark_eV": -0.5}}, "shares_within_0.3_eV_of_the_valence_band_top_percent": {"C 2p": 51, "N 2p": 34, "O 2p": 12, "H 1s": 1, "the rest": 3}, "shares_within_0.3_eV_of_the_conduction_band_bottom_percent": {"C 2p": 52, "O 2p": 23, "N 2p": 19, "H 1s": 2, "the rest": 4}, "shares_of_the_highest_filled_state_percent": {"C 2p": 54, "N 2p": 37, "O 2p": 6, "the rest": 3}, "shares_of_the_lowest_empty_state_percent": {"C 2p": 56, "O 2p": 22, "N 2p": 14, "H 1s": 3, "the rest": 5}}, "structure": {"cell": {"a": 5.631, "b": 6.808, "c": 8.543, "alpha": 69.13, "beta": 86.45, "gamma": 74.84}, "sites": [["C", "2i", -0.0056, 0.2557, 0.1838], ["C", "2i", 0.0375, 0.2542, 0.351], ["C", "2i", 0.2589, 0.2399, 0.4214], ["C", "2i", 0.2896, 0.7272, 0.0122], ["C", "2i", 0.3646, 0.219, 0.7098], ["H", "2i", 0.1919, 0.8812, 0.0251], ["H", "2i", 0.2317, 0.5947, 0.1078], ["H", "2i", 0.2494, 0.2364, 0.8135], ["H", "2i", 0.442, 0.2368, 0.3745], ["H", "2i", 0.4868, 0.7041, 0.0187], ["H", "2i", 0.4582, 0.3489, 0.6637], ["H", "2i", 0.5005, 0.0621, 0.7501], ["O", "2i", 0.1569, 0.2431, 0.0842], ["O", "2i", 0.2398, 0.7294, 0.8474], ["N", "2i", 0.0376, 0.7557, 0.3955], ["N", "2i", 0.1382, 0.7433, 0.5327], ["N", "2i", 0.2039, 0.2339, 0.5774]], "relaxed_in": "r²SCAN+rVV10", "starting_structure": "a measured one from the Crystallography Open Database"}, "ground_state": {"method": "r²SCAN+rVV10", "program": "our DFT code", "energy_above_hull_meV_per_atom": 281, "magnetic_order": "none"}, "notes_on_the_results": {"notes": ["The remaining notes are on the crystal's structure and ground state.", "Its volume ends 9% smaller than in the measured structure from which it began. The calculation leaves out thermal and zero-point expansion."]}, "run_times": {"this_property": ["Our DFT code, r²SCAN+rVV10 single point with density of states (34 atoms, 80 k-points, 630-point k-mesh for the density of states): 50 s on 16 vCPUs (AMD EPYC)."]}}